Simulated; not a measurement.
{"formula": "Pr2Be2GeO7", "space_group": "P-42_1m", "property": "surface energy and band edges", "of": {"face": "(1 1 0)", "terminations": ["2 O, with Be at 0.09 Å beneath it as cut", "Pr2Be2O4, with 2 O at 1.35 Å beneath it as cut"]}, "method": {"name": "r²SCAN on a slab", "program": "our DFT code"}, "notes": ["The cut breaks 16.9 Pr–O (2.39 to 2.67 Å) and 5.6 Be–O (1.57 to 1.73 Å) bonds per nm², for the two new faces together.", "The slab's two sides differ, so its energy and stress are their means, and any pair of numbers is in the order of the terminations.", "The slab is bare and stoichiometric. A learned potential (PET-OMat) chose its cut.", "The remaining notes are on the crystal's structure and ground state.", "Pr is calculated as trivalent, with its 4f electrons held in the core, so their moment and levels are left out. Its PAW file is pslibrary's, regenerated with an added f projector that was set by agreement with VASP.", "Pr's filled 4f level can really lie above the anions' bands, and narrow the gap greatly.", "The gap in r²SCAN is usually too narrow, unless a real 4f level lies inside it."], "caution": "Some of these results are doubtful; see the notes after them.", "structure": {"cell": {"a": 7.627, "c": 4.925}, "sites": [["Pr", "4e", 0.1597, 0.6597, 0.4956], ["Be", "4e", 0.367, 0.867, 0.0392], ["Ge", "2a", 0, 0, 0], ["O", "2c", 0, 0.5, 0.8324], ["O", "4e", 0.3583, 0.8583, 0.7196], ["O", "8f", 0.0769, 0.1732, 0.7987]], "relaxed_in": "r²SCAN", "starting_structure": "a measured one from the Crystallography Open Database", "slab": {"atoms": 72, "thickness_A": 16.2, "surface_cell": {"a": 4.93, "b": 10.79, "gamma": 90.0}}}, "values": {"mean_surface_energy_J_per_m2": null, "ionisation_energy_eV": null, "electron_affinity_eV": null}, "ground_state": {"method": "r²SCAN", "program": "our DFT code", "energy_above_hull_meV_per_atom": 0, "magnetic_order_without_4f_moments": "none"}, "notes_on_the_results": {"notes": ["As cut, the slab has an electric field inside, from a polar cut or from charge that passes between its sides, and it wasn't relaxed. Another termination of this face needn't have one. Such a field tilts a slab's levels, and makes its energy depend on its thickness. So its figures are unreliable, and none is given as a value."], "on_the_method": {"known_error": "None applies, since it gives no value."}}, "run_times": {"this_property": ["The learned potential PET-OMat, first guess at the structure, which DFT may not use (24 atoms): 15 s on 4 vCPUs (AMD EPYC).", "The learned potential PET-OMat, screening and relaxations of candidate slabs, 4 runs (at most 128 atoms): from 2.6 min (1 face) to 12 min (12 faces) on 16 vCPUs (AMD EPYC), summing to 21 min.", "Our DFT code, r²SCAN relaxation in a fixed cell, 8 runs (cell with vacuum): from 41 s (72 atoms, 12 k-points, 5 steps) to 2.1 min (144 atoms, 6 k-points, 7 steps) on 16 vCPUs (AMD EPYC), summing to 10 min.", "Our DFT code, r²SCAN single point, 14 runs: from 18 s (96 atoms, 2 k-points, cell with vacuum) to 2.4 min (72 atoms, 66 k-points, cell with vacuum) on 16 vCPUs (AMD EPYC), summing to 11 min.", "Our DFT code, r²SCAN single point, 5 runs: from 16 s (24 atoms, 48 k-points) to 38 s (48 atoms, 6 k-points, cell with vacuum) on 4 vCPUs (AMD EPYC), summing to 1.9 min.", "Our DFT code, r²SCAN single point with band energies, 4 runs (cell with vacuum): from 63 s (72 atoms, 15 k-points, bands at 22 k-points) to 2.9 min (144 atoms, 6 k-points, bands at 14 k-points) on 16 vCPUs (AMD EPYC), summing to 8.6 min.", "Our DFT code, r²SCAN single point with band energies, 2 runs (24 atoms, bands at 1 k-point): 10 s (16 k-points) and 13 s (45 k-points) on 4 vCPUs (AMD EPYC).", "Our DFT code, HSE06 single point with band energies (24 atoms, 16 k-points, bands at 1 k-point): 40 s on 16 vCPUs (AMD EPYC).", "Our DFT code, HSE06 single point, 2 runs (96 atoms, 2 k-points, cell with vacuum): 15 to 29 min each on 32 vCPUs (AMD EPYC).", "Our DFT code, HSE06 single point, 2 runs (cell with vacuum): 11 min (48 atoms, 6 k-points) and 92 min (72 atoms, 4 k-points) on 16 vCPUs (AMD EPYC).", "Together these used 65 vCPU-hours.", "These runs were for 5 cuts of its faces together."]}}